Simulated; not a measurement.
{"material": "Ag₃Sn on AlN(10-10)", "family": "contacts to nitride semiconductors", "design": {"semiconductor": "AlN", "face": "(10-10)", "contact": "Ag3Sn"}, "name": "Ag₃Sn on AlN(10-10)", "semiconductor": "AlN", "semiconductor_face": "(10-10)", "contact": "Ag3Sn", "contact_structure": "relaxed from COD 9011118", "contact_space_group": "Pmmn", "spin": "none, so any magnetic order is left out", "terminating_element": null, "segregated_element": null, "method": "Periodic cells of alternating semiconductor and contact, each with two interfaces and its own orientation of the contact, which takes the strain. The learned potential PET-MAD chose each cell's endings and arrangement. Our DFT code then relaxed all but the semiconductor's middle in r²SCAN (PAW, 480 eV). A barrier joins r²SCAN's Fermi level to the bulk's HSE06 band edges through the electrostatic potential in that middle, with spin–orbit coupling in the valence edge. It and the interface energy are means of the cell's two interfaces. The interface energy is against the bulk semiconductor and the strained contact, whose strain energy is the learned potential's, at the chemical potentials given, which are in the middle of any range that is left free, and against the pure element for any added atoms. That with no reservoir has each cell at the potentials that favour it least, of those that the two crystals allow. A relaxation has settled once its forces are under 0.12 eV/Å and the next step promises under 0.03 eV, or once they are under 0.35 eV/Å and two steps have gained under 0.03 eV.", "check_against_measurements": {"summary": "This method failed its comparison with measurements on such contacts. Against published electron barriers of 13 contacts on GaN and AlN, it was 1.16 eV off (root mean square), though studies of n-type and p-type layers differ by more than that among themselves. Within one study, the difference between two contacts was 1.00 eV off, which is worse than the 0.42 eV of predicting none. AlGaN₂, BN, most compounds and interface energies are unchecked. That comparison came before the search was made to favour stoichiometric faces, and a rerun of most of its cases was still worse than predicting none. The calculated gaps of GaN and AlN are 3.15 and 5.61 eV, against a measured 3.43 (Liu et al., MRS Proceedings) and 6.02 (Physical Review B 82, 075208, 2010). So these values are this method's, and aren't known to be a real contact's.", "properties": {}}, "notes": ["every interface is clean and at 0 K; the search lets the outer 3 to 4 Å of each crystal mix, which for a reactive metal can take up most or all of the contact, as that may be only 11 Å thick", "the search is short and can miss the lowest arrangement, and the barriers have no image lowering or band bending", "the k-mesh is shifted to leave out the zone's centre, so states at a band's very edge aren't sampled; a negative barrier means that the Fermi level lies in the band, and its size is rough", "VASP supplied the band edges' small steps from the k-mesh to the true extrema, and the spin–orbit shift", "in choosing the cells, any more or less N than a stoichiometric face has was priced at whichever end of the semiconductor's range of chemical potentials favours it least"], "electron_barrier_eV": 2.91, "hole_barrier_eV": 2.7, "hse06_band_gap_eV": 5.61, "interface_energy_J_per_m2": 1.94, "interface_energy_with_no_reservoir_J_per_m2": 1.95, "values_are": "means over the cells", "cells_without_a_result": 0, "barrier_standard_error_eV": 0.14, "barrier_standard_error_is": "from the 0.27 eV by which such a contact's cells usually scatter", "chemical_potentials_against_the_elements_eV": {"Al": -1.63, "N": -1.63, "Ag": -0.01, "Sn": -0.03}, "cells": [{"contact_face": "(001)", "contact_strains_percent": [3.7, 3.1], "area_angstrom2": 30.9, "formula": "Ag18Al36N36Sn6", "electron_barrier_eV": 3.07, "hole_barrier_eV": 2.54, "interface_energy_J_per_m2": 1.83, "k_mesh": [6, 4, 1], "largest_force_eV_per_angstrom": 0.081, "relaxation_settled": true, "thickest_mixed_layer_angstrom": 0.0, "contact_atoms": 24, "contact_atoms_over_3.6_angstrom_from_the_semiconductors": 16, "structure_from_the_learned_potential": {"lattice_angstrom": [[0.0, 4.974, 0.0], [-6.212, 0.0, 0.0], [1.552, 0.009, 39.578]], "species": ["Sn", "Ag", "Ag", "Ag", "Ag", "Ag", "Ag", "Sn", "Al", "Al", "N", "N", "N", "N", "Al", "Al", "Al", "Al", "N", "N", "N", "N", "Al", "Al", "Al", "N", "Al", "N", "Al", "N", "Al", "N", "Al", "N", "Al", "N", "Al", "N", "Al", "N", "Al", "N", "Al", "N", "Al", "N", "Al", "N", "Al", "N", "Al", "N", "Al", "N", "Al", "N", "Al", "N", "Al", "N", "Al", "N", "Al", "N", "Al", "Al", "N", "N", "N", "N", "Al", "Al", "Al", "Al", "N", "N", "N", "N", "Al", "Al", "Sn", "Ag", "Ag", "Ag", "Ag", "Ag", "Ag", "Sn", "Ag", "Sn", "Ag", "Ag", "Ag", "Ag", "Sn", "Ag"], "cartesian_positions_angstrom": [[-3.107, 0.314, -16.326], [-0.002, 0.293, -16.417], [-4.646, 2.799, -15.702], [-1.571, 2.797, -15.701], [-1.557, 0.202, -13.826], [-4.666, 0.199, -13.823], [-3.109, 2.625, -13.306], [-6.213, 2.59, -13.273], [-3.108, 4.946, -11.182], [-0.002, 4.97, -11.192], [-0.003, 3.103, -11.159], [-3.108, 3.119, -11.103], [-1.55, 0.612, -10.346], [-4.666, 0.612, -10.346], [-1.57, 2.502, -10.305], [-4.645, 2.503, -10.305], [-1.552, 4.976, -8.507], [-4.662, 4.976, -8.507], [-4.667, 3.084, -8.514], [-1.547, 3.084, -8.514], [-3.107, 0.6, -7.637], [-0.001, 0.599, -7.632], [-3.107, 2.501, -7.618], [-0.001, 2.498, -7.61], [0.0, 0.012, -5.822], [-0.0, 3.088, -5.829], [-3.106, 0.013, -5.824], [-3.106, 3.088, -5.834], [-1.553, 2.501, -4.931], [-1.553, 0.602, -4.931], [-4.659, 2.501, -4.931], [-4.659, 0.602, -4.931], [-4.659, 0.014, -3.138], [-4.659, 3.089, -3.138], [-1.553, 0.014, -3.138], [-1.553, 3.089, -3.138], [0.0, 2.501, -2.242], [0.0, 0.602, -2.242], [-3.106, 2.501, -2.242], [-3.106, 0.602, -2.242], [-3.106, 0.014, -0.448], [-3.106, 3.089, -0.448], [0.0, 0.014, -0.448], [0.0, 3.089, -0.448], [-4.659, 2.501, 0.448], [-4.659, 0.602, 0.448], [-1.553, 2.501, 0.448], [-1.553, 0.602, 0.448], [-1.553, 0.014, 2.242], [-1.553, 3.089, 2.242], [-4.659, 0.014, 2.242], [-4.659, 3.089, 2.242], [-3.106, 2.501, 3.138], [-3.106, 0.602, 3.138], [0.0, 2.501, 3.138], [0.0, 0.602, 3.138], [0.0, 0.014, 4.931], [0.0, 3.089, 4.931], [-3.106, 0.014, 4.931], [-3.106, 3.089, 4.931], [-1.553, 2.5, 5.822], [-1.553, 0.602, 5.829], [-4.658, 2.501, 5.824], [-4.659, 0.602, 5.833], [-1.552, 4.986, 7.61], [-4.658, 4.99, 7.618], [-1.552, 3.088, 7.632], [-4.658, 3.089, 7.636], [-0.007, 0.6, 8.513], [-3.098, 0.6, 8.514], [-3.103, 2.492, 8.507], [0.0, 2.492, 8.507], [-6.195, 4.992, 10.304], [-3.12, 4.992, 10.305], [-3.099, 3.102, 10.345], [-0.004, 3.102, 10.344], [-4.658, 0.637, 11.103], [-1.552, 0.621, 11.157], [-1.551, 2.487, 11.19], [-4.658, 2.464, 11.184], [-1.551, 0.115, 13.272], [-4.659, 0.148, 13.306], [-3.106, 2.7, 13.823], [-6.214, 2.699, 13.822], [-3.12, 0.328, 15.7], [0.016, 0.331, 15.7], [-1.552, 2.796, 16.414], [-4.658, 2.819, 16.324], [-4.66, 0.308, 18.2], [-1.554, 0.306, 18.202], [0.006, 2.789, 18.911], [-3.115, 2.791, 18.912], [-3.101, 0.302, 20.664], [-6.22, 0.304, 20.664], [-4.66, 2.791, 21.376], [-1.554, 2.794, 21.377]]}, "structure_relaxed_in_r2scan": {"lattice_angstrom": [[0.0, 4.974, 0.0], [-6.212, 0.0, 0.0], [1.554, 0.002, 39.551]], "species": ["Sn", "Ag", "Ag", "Ag", "Ag", "Ag", "Ag", "Sn", "Al", "Al", "N", "N", "N", "N", "Al", "Al", "Al", "Al", "N", "N", "N", "N", "Al", "Al", "Al", "N", "Al", "N", "Al", "N", "Al", "N", "Al", "N", "Al", "N", "Al", "N", "Al", "N", "Al", "N", "Al", "N", "Al", "N", "Al", "N", "Al", "N", "Al", "N", "Al", "N", "Al", "N", "Al", "N", "Al", "N", "Al", "N", "Al", "N", "Al", "Al", "N", "N", "N", "N", "Al", "Al", "Al", "Al", "N", "N", "N", "N", "Al", "Al", "Sn", "Ag", "Ag", "Ag", "Ag", "Ag", "Ag", "Sn", "Ag", "Sn", "Ag", "Ag", "Ag", "Ag", "Sn", "Ag"], "cartesian_positions_angstrom": [[-3.107, 0.312, -16.39], [-0.002, 0.306, -16.389], [-4.602, 2.802, -15.683], [-1.613, 2.802, -15.683], [-1.565, 0.25, -13.788], [-4.65, 0.25, -13.788], [-3.107, 2.704, -13.281], [-6.213, 2.672, -13.316], [-3.106, 4.961, -11.212], [-0.0, 4.979, -11.21], [-0.001, 3.11, -11.165], [-3.106, 3.136, -11.067], [-1.547, 0.62, -10.336], [-4.666, 0.62, -10.336], [-1.565, 2.509, -10.312], [-4.648, 2.509, -10.312], [-1.552, 4.983, -8.526], [-4.66, 4.983, -8.526], [-4.669, 3.09, -8.505], [-1.544, 3.09, -8.505], [-3.106, 0.603, -7.633], [-0.0, 0.602, -7.627], [-3.106, 2.505, -7.628], [-0.0, 2.5, -7.616], [-0.0, 0.013, -5.832], [-0.0, 3.089, -5.821], [-3.106, 0.014, -5.834], [-3.106, 3.089, -5.829], [-1.553, 2.501, -4.931], [-1.553, 0.602, -4.931], [-4.659, 2.501, -4.931], [-4.659, 0.602, -4.931], [-4.659, 0.014, -3.138], [-4.659, 3.089, -3.138], [-1.553, 0.014, -3.138], [-1.553, 3.089, -3.138], [0.0, 2.501, -2.242], [0.0, 0.602, -2.242], [-3.106, 2.501, -2.242], [-3.106, 0.602, -2.242], [-3.106, 0.014, -0.448], [-3.106, 3.089, -0.448], [0.0, 0.014, -0.448], [0.0, 3.089, -0.448], [-4.659, 2.501, 0.448], [-4.659, 0.602, 0.448], [-1.553, 2.501, 0.448], [-1.553, 0.602, 0.448], [-1.553, 0.014, 2.242], [-1.553, 3.089, 2.242], [-4.659, 0.014, 2.242], [-4.659, 3.089, 2.242], [-3.106, 2.501, 3.138], [-3.106, 0.602, 3.138], [0.0, 2.501, 3.138], [0.0, 0.602, 3.138], [0.0, 0.014, 4.931], [0.0, 3.089, 4.931], [-3.106, 0.014, 4.931], [-3.106, 3.089, 4.931], [-1.553, 2.499, 5.832], [-1.553, 0.601, 5.822], [-4.659, 2.5, 5.834], [-4.659, 0.601, 5.83], [-1.553, 4.986, 7.616], [-4.659, 4.991, 7.628], [-1.553, 3.087, 7.628], [-4.659, 3.088, 7.634], [-0.01, 0.602, 8.507], [-3.096, 0.602, 8.507], [-3.105, 2.495, 8.527], [-0.001, 2.495, 8.527], [-6.201, 4.994, 10.313], [-3.117, 4.994, 10.313], [-3.099, 3.105, 10.337], [-0.007, 3.105, 10.337], [-4.659, 0.648, 11.069], [-1.553, 0.622, 11.166], [-1.553, 2.491, 11.212], [-4.659, 2.473, 11.214], [-1.553, 0.185, 13.319], [-4.659, 0.218, 13.284], [-3.117, 2.738, 13.791], [-6.202, 2.738, 13.791], [-3.165, 0.319, 15.687], [0.058, 0.32, 15.687], [-1.553, 2.797, 16.394], [-4.659, 2.804, 16.395], [-4.659, 0.309, 18.195], [-1.553, 0.306, 18.154], [0.005, 2.792, 18.936], [-3.112, 2.792, 18.936], [-3.101, 0.305, 20.621], [-6.218, 0.305, 20.621], [-4.659, 2.792, 21.402], [-1.554, 2.795, 21.362]]}}, {"contact_face": "(100)", "contact_strains_percent": [3.1, -4.6], "area_angstrom2": 30.9, "formula": "Ag21Al36N36Sn7", "electron_barrier_eV": 3.02, "hole_barrier_eV": 2.59, "interface_energy_J_per_m2": 1.95, "k_mesh": [6, 4, 1], "largest_force_eV_per_angstrom": 0.076, "relaxation_settled": true, "thickest_mixed_layer_angstrom": 0.0, "contact_atoms": 28, "contact_atoms_over_3.6_angstrom_from_the_semiconductors": 20, "structure_from_the_learned_potential": {"lattice_angstrom": [[0.0, 4.974, 0.0], [-6.212, 0.0, 0.0], [-1.552, -2.477, 41.759]], "species": ["Ag", "Sn", "Ag", "Ag", "Ag", "Ag", "Ag", "Sn", "Al", "Al", "N", "N", "N", "N", "Al", "Al", "Al", "Al", "N", "N", "N", "N", "Al", "Al", "Al", "N", "Al", "N", "Al", "N", "Al", "N", "Al", "N", "Al", "N", "Al", "N", "Al", "N", "Al", "N", "Al", "N", "Al", "N", "Al", "N", "Al", "N", "Al", "N", "Al", "N", "Al", "N", "Al", "N", "Al", "N", "Al", "N", "Al", "N", "Al", "Al", "N", "N", "N", "N", "Al", "Al", "Al", "Al", "N", "N", "N", "N", "Al", "Al", "Sn", "Ag", "Ag", "Ag", "Ag", "Ag", "Sn", "Ag", "Ag", "Ag", "Ag", "Sn", "Ag", "Ag", "Ag", "Sn", "Ag", "Ag", "Ag", "Sn"], "cartesian_positions_angstrom": [[-3.108, 4.852, -16.146], [-6.214, 4.854, -16.04], [-1.539, 2.356, -15.929], [-4.674, 2.354, -15.927], [-4.642, 0.333, -13.684], [-1.579, 0.333, -13.684], [-0.003, 2.788, -13.42], [-3.106, 2.774, -13.318], [-0.002, 4.942, -11.174], [-3.108, 4.969, -11.164], [-3.109, 3.105, -11.149], [-0.002, 3.113, -11.13], [-4.66, 0.615, -10.339], [-1.557, 0.615, -10.339], [-4.678, 2.505, -10.315], [-1.537, 2.506, -10.315], [-1.554, 4.976, -8.503], [-4.66, 4.976, -8.503], [-4.656, 3.084, -8.517], [-1.558, 3.085, -8.517], [-3.107, 0.6, -7.631], [-0.001, 0.601, -7.633], [-0.001, 2.502, -7.618], [-3.107, 2.5, -7.615], [0.0, 0.013, -5.823], [-0.0, 3.088, -5.834], [-3.106, 0.012, -5.822], [-3.106, 3.088, -5.831], [-1.553, 2.501, -4.931], [-1.553, 0.602, -4.931], [-4.659, 2.501, -4.931], [-4.659, 0.602, -4.931], [-4.659, 0.014, -3.138], [-4.659, 3.089, -3.138], [-1.553, 0.014, -3.138], [-1.553, 3.089, -3.138], [0.0, 2.501, -2.242], [0.0, 0.602, -2.242], [-3.106, 2.501, -2.242], [-3.106, 0.602, -2.242], [-3.106, 0.014, -0.448], [-3.106, 3.089, -0.448], [0.0, 0.014, -0.448], [0.0, 3.089, -0.448], [-4.659, 2.501, 0.448], [-4.659, 0.602, 0.448], [-1.553, 2.501, 0.448], [-1.553, 0.602, 0.448], [-1.553, 0.014, 2.242], [-1.553, 3.089, 2.242], [-4.659, 0.014, 2.242], [-4.659, 3.089, 2.242], [-3.106, 2.501, 3.138], [-3.106, 0.602, 3.138], [0.0, 2.501, 3.138], [0.0, 0.602, 3.138], [0.0, 0.014, 4.931], [0.0, 3.089, 4.931], [-3.106, 0.014, 4.931], [-3.106, 3.089, 4.931], [-1.553, 2.501, 5.823], [-1.553, 0.603, 5.833], [-4.659, 2.5, 5.822], [-4.659, 0.602, 5.831], [-4.658, 4.988, 7.614], [-1.552, 4.99, 7.618], [-4.658, 3.088, 7.631], [-1.552, 3.089, 7.632], [-3.11, 0.6, 8.517], [-6.207, 0.6, 8.517], [-3.104, 2.491, 8.502], [-6.21, 2.491, 8.503], [-3.087, 4.994, 10.314], [-0.017, 4.994, 10.315], [-3.106, 3.104, 10.338], [-6.208, 3.104, 10.339], [-1.553, 0.63, 11.129], [-4.658, 0.621, 11.148], [-4.657, 2.484, 11.163], [-1.552, 2.459, 11.176], [-4.657, 0.288, 13.316], [-1.554, 0.301, 13.414], [-3.13, 2.822, 13.684], [-6.193, 2.821, 13.685], [-6.226, 4.862, 15.923], [-3.09, 4.863, 15.926], [-1.553, 2.39, 16.042], [-4.659, 2.384, 16.147], [-3.08, 3.113, 18.479], [-1.552, 0.607, 18.443], [-0.028, 3.115, 18.479], [-4.658, 0.547, 18.407], [-3.119, 4.831, 20.879], [-6.199, 4.829, 20.88], [-4.66, 2.339, 20.879], [-1.553, 2.373, 20.88], [-3.081, 3.105, 23.279], [-1.553, 0.6, 23.314], [-0.029, 3.107, 23.281], [-4.659, 0.54, 23.352]]}, "structure_relaxed_in_r2scan": {"lattice_angstrom": [[0.0, 4.974, 0.0], [-6.212, 0.0, 0.0], [-1.552, -2.512, 41.69]], "species": ["Ag", "Sn", "Ag", "Ag", "Ag", "Ag", "Ag", "Sn", "Al", "Al", "N", "N", "N", "N", "Al", "Al", "Al", "Al", "N", "N", "N", "N", "Al", "Al", "Al", "N", "Al", "N", "Al", "N", "Al", "N", "Al", "N", "Al", "N", "Al", "N", "Al", "N", "Al", "N", "Al", "N", "Al", "N", "Al", "N", "Al", "N", "Al", "N", "Al", "N", "Al", "N", "Al", "N", "Al", "N", "Al", "N", "Al", "N", "Al", "Al", "N", "N", "N", "N", "Al", "Al", "Al", "Al", "N", "N", "N", "N", "Al", "Al", "Sn", "Ag", "Ag", "Ag", "Ag", "Ag", "Sn", "Ag", "Ag", "Ag", "Ag", "Sn", "Ag", "Ag", "Ag", "Sn", "Ag", "Ag", "Ag", "Sn"], "cartesian_positions_angstrom": [[-3.107, 4.931, -16.174], [-6.213, 4.881, -16.076], [-1.519, 2.391, -15.896], [-4.695, 2.391, -15.896], [-4.639, 0.333, -13.675], [-1.575, 0.333, -13.675], [-0.001, 2.792, -13.378], [-3.107, 2.789, -13.35], [-0.001, 4.956, -11.197], [-3.106, 4.975, -11.188], [-3.106, 3.108, -11.161], [-0.001, 3.129, -11.099], [-4.656, 0.62, -10.327], [-1.557, 0.62, -10.327], [-4.672, 2.509, -10.322], [-1.54, 2.509, -10.322], [-1.553, 4.982, -8.52], [-4.659, 4.982, -8.52], [-4.652, 3.089, -8.51], [-1.56, 3.089, -8.51], [-3.106, 0.601, -7.626], [-0.0, 0.603, -7.628], [-0.0, 2.505, -7.628], [-3.106, 2.501, -7.62], [-0.0, 0.014, -5.832], [-0.0, 3.089, -5.828], [-3.106, 0.013, -5.831], [-3.106, 3.088, -5.824], [-1.553, 2.501, -4.931], [-1.553, 0.602, -4.931], [-4.659, 2.501, -4.931], [-4.659, 0.602, -4.931], [-4.659, 0.014, -3.138], [-4.659, 3.089, -3.138], [-1.553, 0.014, -3.138], [-1.553, 3.089, -3.138], [0.0, 2.501, -2.242], [0.0, 0.602, -2.242], [-3.106, 2.501, -2.242], [-3.106, 0.602, -2.242], [-3.106, 0.014, -0.448], [-3.106, 3.089, -0.448], [0.0, 0.014, -0.448], [0.0, 3.089, -0.448], [-4.659, 2.501, 0.448], [-4.659, 0.602, 0.448], [-1.553, 2.501, 0.448], [-1.553, 0.602, 0.448], [-1.553, 0.014, 2.242], [-1.553, 3.089, 2.242], [-4.659, 0.014, 2.242], [-4.659, 3.089, 2.242], [-3.106, 2.501, 3.138], [-3.106, 0.602, 3.138], [0.0, 2.501, 3.138], [0.0, 0.602, 3.138], [0.0, 0.014, 4.931], [0.0, 3.089, 4.931], [-3.106, 0.014, 4.931], [-3.106, 3.089, 4.931], [-1.553, 2.5, 5.833], [-1.553, 0.601, 5.83], [-4.659, 2.498, 5.832], [-4.659, 0.601, 5.826], [-4.659, 4.985, 7.622], [-1.553, 4.989, 7.63], [-4.659, 3.085, 7.628], [-1.553, 3.087, 7.63], [-3.112, 0.6, 8.513], [-6.205, 0.6, 8.513], [-3.106, 2.492, 8.523], [-6.212, 2.492, 8.523], [-3.093, 4.992, 10.326], [-0.013, 4.992, 10.326], [-3.109, 3.102, 10.331], [-6.208, 3.102, 10.331], [-1.553, 0.637, 11.104], [-4.659, 0.616, 11.165], [-4.659, 2.484, 11.193], [-1.553, 2.464, 11.202], [-4.659, 0.296, 13.356], [-1.553, 0.298, 13.384], [-3.127, 2.813, 13.684], [-6.192, 2.813, 13.684], [-6.247, 4.87, 15.905], [-3.071, 4.87, 15.905], [-1.553, 2.386, 16.09], [-4.659, 2.436, 16.185], [-3.062, 3.15, 18.496], [-1.554, 0.628, 18.402], [-0.044, 3.15, 18.496], [-4.659, 0.572, 18.374], [-3.101, 4.849, 20.852], [-6.218, 4.849, 20.852], [-4.66, 2.376, 20.853], [-1.554, 2.346, 20.852], [-3.062, 3.144, 23.21], [-1.554, 0.622, 23.3], [-0.045, 3.144, 23.21], [-4.66, 0.565, 23.326]]}}, {"contact_face": "(100)", "contact_strains_percent": [3.2, -4.7], "area_angstrom2": 61.8, "formula": "Ag42Al72N72Sn14", "electron_barrier_eV": 2.96, "hole_barrier_eV": 2.65, "interface_energy_J_per_m2": 1.98, "k_mesh": [4, 4, 1], "largest_force_eV_per_angstrom": 0.112, "relaxation_settled": true, "thickest_mixed_layer_angstrom": 0.0, "contact_atoms": 56, "contact_atoms_over_3.6_angstrom_from_the_semiconductors": 40, "structure_from_the_learned_potential": {"lattice_angstrom": [[3.106, 4.974, 0.0], [-9.318, 4.974, 0.0], [-1.556, -2.476, 41.718]], "species": ["Ag", "Sn", "Ag", "Ag", "Ag", "Ag", "Ag", "Sn", "Sn", "Ag", "Ag", "Ag", "Ag", "Ag", "Ag", "Sn", "Al", "Al", "N", "N", "Al", "N", "N", "Al", "N", "N", "N", "Al", "Al", "N", "Al", "Al", "Al", "Al", "Al", "Al", "N", "N", "N", "N", "N", "N", "N", "N", "Al", "Al", "Al", "Al", "Al", "N", "Al", "N", "Al", "N", "Al", "N", "Al", "N", "Al", "N", "Al", "N", "Al", "N", "Al", "N", "Al", "N", "Al", "N", "Al", "N", "Al", "N", "Al", "N", "Al", "N", "Al", "N", "Al", "N", "Al", "N", "Al", "N", "Al", "N", "Al", "N", "Al", "N", "Al", "N", "Al", "N", "Al", "N", "Al", "N", "Al", "N", "Al", "N", "Al", "N", "Al", "N", "Al", "N", "Al", "N", "Al", "N", "Al", "N", "Al", "N", "Al", "N", "Al", "N", "Al", "N", "Al", "N", "Al", "N", "Al", "Al", "Al", "Al", "N", "N", "N", "N", "N", "N", "N", "Al", "N", "Al", "Al", "Al", "Al", "Al", "N", "Al", "Al", "N", "N", "N", "N", "Al", "N", "Al", "N", "N", "Al", "Al", "Sn", "Ag", "Ag", "Ag", "Ag", "Ag", "Ag", "Sn", "Sn", "Ag", "Ag", "Ag", "Ag", "Ag", "Sn", "Ag", "Ag", "Ag", "Ag", "Ag", "Ag", "Ag", "Sn", "Sn", "Ag", "Ag", "Ag", "Ag", "Sn", "Sn", "Ag", "Ag", "Ag", "Ag", "Ag", "Ag", "Ag", "Ag", "Sn", "Sn"], "cartesian_positions_angstrom": [[-0.005, 4.687, -16.09], [-6.185, 9.741, -16.038], [-3.066, 4.709, -16.053], [-6.208, 4.716, -16.021], [-7.653, 7.242, -15.968], [-1.611, 2.25, -15.937], [-4.666, 7.236, -15.913], [-1.534, 7.239, -15.89], [-4.634, 5.419, -13.7], [-1.486, 5.306, -13.677], [-7.736, 5.398, -13.65], [1.473, 5.332, -13.658], [-6.217, 7.906, -13.449], [-3.089, 7.858, -13.431], [-3.078, 2.816, -13.426], [-0.006, 2.785, -13.31], [0.001, 4.982, -11.168], [-6.21, 9.895, -11.152], [-6.214, 8.073, -11.143], [-0.001, 3.112, -11.144], [-3.12, 4.927, -11.134], [-3.112, 8.075, -11.14], [-3.105, 3.098, -11.138], [-6.209, 4.927, -11.128], [-1.558, 5.581, -10.344], [-7.77, 5.586, -10.341], [1.558, 5.587, -10.338], [-1.559, 7.478, -10.34], [-4.66, 7.474, -10.335], [-4.664, 5.583, -10.311], [-7.749, 7.473, -10.319], [-1.568, 2.506, -10.313], [-7.767, 4.97, -8.499], [1.554, 4.975, -8.5], [-1.553, 4.98, -8.5], [-4.661, 4.97, -8.493], [-4.661, 8.055, -8.518], [1.549, 3.082, -8.52], [-4.66, 3.077, -8.519], [-1.548, 3.086, -8.516], [0.002, 5.576, -7.631], [-0.001, 0.6, -7.628], [-6.216, 5.572, -7.626], [-3.106, 5.571, -7.626], [-3.108, 7.472, -7.621], [-6.211, 7.472, -7.62], [-3.107, 2.502, -7.62], [0.0, 2.5, -7.616], [-3.105, 4.986, -5.819], [-3.106, 3.088, -5.83], [0.0, 4.988, -5.821], [0.0, 3.089, -5.83], [-6.212, 4.985, -5.819], [-3.106, 8.061, -5.83], [0.0, 0.012, -5.82], [-6.213, 8.061, -5.831], [-4.659, 2.501, -4.931], [-1.553, 5.576, -4.931], [-1.553, 2.501, -4.931], [1.553, 5.576, -4.931], [-4.659, 7.475, -4.931], [-4.659, 5.576, -4.931], [1.553, 2.501, -4.931], [-7.765, 5.576, -4.931], [-1.553, 4.988, -3.138], [-1.553, 3.089, -3.138], [1.553, 4.988, -3.138], [1.553, 3.089, -3.138], [-4.659, 4.988, -3.138], [-4.659, 3.089, -3.138], [-7.765, 4.988, -3.138], [-4.659, 8.062, -3.138], [-3.106, 2.501, -2.242], [0.0, 5.576, -2.242], [0.0, 2.501, -2.242], [0.0, 0.602, -2.242], [-3.106, 7.475, -2.242], [-3.106, 5.576, -2.242], [-6.212, 7.475, -2.242], [-6.212, 5.576, -2.242], [0.0, 4.988, -0.448], [0.0, 3.089, -0.448], [0.0, 0.014, -0.448], [-6.212, 8.062, -0.448], [-3.106, 4.988, -0.448], [-3.106, 3.089, -0.448], [-6.212, 4.988, -0.448], [-3.106, 8.062, -0.448], [-1.553, 2.501, 0.448], [1.553, 5.576, 0.448], [1.553, 2.501, 0.448], [-7.765, 5.576, 0.448], [-4.659, 2.501, 0.448], [-1.553, 5.576, 0.448], [-4.659, 7.475, 0.448], [-4.659, 5.576, 0.448], [1.553, 4.988, 2.242], [1.553, 3.089, 2.242], [-7.765, 4.988, 2.242], [-4.659, 8.062, 2.242], [-1.553, 4.988, 2.242], [-1.553, 3.089, 2.242], [-4.659, 4.988, 2.242], [-4.659, 3.089, 2.242], [0.0, 2.501, 3.138], [0.0, 0.602, 3.138], [-6.212, 7.475, 3.138], [-6.212, 5.576, 3.138], [-3.106, 2.501, 3.138], [0.0, 5.576, 3.138], [-3.106, 7.475, 3.138], [-3.106, 5.576, 3.138], [0.0, 0.014, 4.931], [-6.212, 8.062, 4.931], [-6.212, 4.988, 4.931], [-3.106, 8.062, 4.931], [0.0, 4.988, 4.931], [0.0, 3.089, 4.931], [-3.106, 4.988, 4.931], [-3.106, 3.089, 4.931], [1.553, 2.5, 5.82], [-7.766, 5.576, 5.831], [-4.659, 7.473, 5.82], [-4.659, 5.575, 5.83], [-1.552, 2.502, 5.821], [1.553, 5.577, 5.829], [-4.658, 2.5, 5.819], [-1.553, 5.576, 5.83], [1.555, 4.989, 7.615], [-1.553, 4.991, 7.62], [-7.763, 4.988, 7.62], [-4.66, 4.988, 7.621], [-4.657, 3.087, 7.626], [-4.661, 8.062, 7.627], [1.554, 3.09, 7.628], [-1.55, 3.091, 7.631], [0.006, 5.576, 8.516], [-6.213, 5.571, 8.518], [-3.106, 5.567, 8.518], [-3.105, 7.46, 8.493], [-0.003, 0.599, 8.519], [-6.212, 7.46, 8.5], [-3.104, 2.496, 8.501], [0.003, 2.491, 8.5], [-0.012, 4.998, 10.313], [-6.194, 9.964, 10.319], [-3.106, 8.075, 10.312], [-6.21, 4.992, 10.335], [-3.109, 4.996, 10.339], [0.009, 3.105, 10.338], [-6.214, 8.078, 10.341], [-3.106, 3.099, 10.343], [-1.55, 5.591, 11.137], [-4.652, 7.42, 11.127], [-4.662, 5.594, 11.139], [-1.562, 7.42, 11.133], [1.554, 5.605, 11.144], [-7.765, 5.59, 11.144], [-7.76, 7.412, 11.152], [-1.548, 2.502, 11.17], [1.546, 5.276, 13.307], [-1.53, 5.307, 13.422], [-4.648, 5.368, 13.426], [-7.778, 5.425, 13.447], [-0.083, 2.854, 13.66], [-6.185, 7.887, 13.653], [-3.04, 2.823, 13.677], [-3.088, 7.908, 13.707], [-3.087, 4.768, 15.886], [-6.219, 4.762, 15.91], [-0.059, 4.752, 15.936], [-6.103, 9.739, 15.968], [-4.658, 7.215, 16.027], [-1.51, 7.211, 16.058], [-7.741, 7.265, 16.04], [-1.559, 2.216, 16.091], [-6.148, 8.002, 18.434], [-1.529, 5.49, 18.419], [-4.706, 5.494, 18.402], [-0.064, 3.006, 18.466], [-7.718, 5.54, 18.419], [-3.096, 3.032, 18.445], [-3.116, 7.984, 18.448], [1.529, 5.446, 18.408], [-6.22, 4.725, 20.86], [-1.582, 2.199, 20.859], [-4.681, 7.214, 20.861], [-0.05, 4.725, 20.86], [-7.73, 7.251, 20.86], [-3.089, 4.755, 20.86], [-6.13, 9.719, 20.861], [-1.501, 7.218, 20.86], [-6.148, 8.0, 23.288], [-1.529, 5.489, 23.298], [-4.706, 5.494, 23.316], [-0.066, 3.003, 23.253], [-7.718, 5.54, 23.3], [-3.098, 3.03, 23.274], [-3.116, 7.984, 23.276], [1.527, 5.444, 23.314]]}, "structure_relaxed_in_r2scan": {"lattice_angstrom": [[3.106, 4.974, 0.0], [-9.318, 4.974, 0.0], [-1.57, -2.46, 41.827]], "species": ["Ag", "Sn", "Ag", "Ag", "Ag", "Ag", "Ag", "Sn", "Sn", "Ag", "Ag", "Ag", "Ag", "Ag", "Ag", "Sn", "Al", "Al", "N", "N", "Al", "N", "N", "Al", "N", "N", "N", "Al", "Al", "N", "Al", "Al", "Al", "Al", "Al", "Al", "N", "N", "N", "N", "N", "N", "N", "N", "Al", "Al", "Al", "Al", "Al", "N", "Al", "N", "Al", "N", "Al", "N", "Al", "N", "Al", "N", "Al", "N", "Al", "N", "Al", "N", "Al", "N", "Al", "N", "Al", "N", "Al", "N", "Al", "N", "Al", "N", "Al", "N", "Al", "N", "Al", "N", "Al", "N", "Al", "N", "Al", "N", "Al", "N", "Al", "N", "Al", "N", "Al", "N", "Al", "N", "Al", "N", "Al", "N", "Al", "N", "Al", "N", "Al", "N", "Al", "N", "Al", "N", "Al", "N", "Al", "N", "Al", "N", "Al", "N", "Al", "N", "Al", "N", "Al", "N", "Al", "Al", "Al", "Al", "N", "N", "N", "N", "N", "N", "N", "Al", "N", "Al", "Al", "Al", "Al", "Al", "N", "Al", "Al", "N", "N", "N", "N", "Al", "N", "Al", "N", "N", "Al", "Al", "Sn", "Ag", "Ag", "Ag", "Ag", "Ag", "Ag", "Sn", "Sn", "Ag", "Ag", "Ag", "Ag", "Ag", "Sn", "Ag", "Ag", "Ag", "Ag", "Ag", "Ag", "Ag", "Sn", "Sn", "Ag", "Ag", "Ag", "Ag", "Sn", "Sn", "Ag", "Ag", "Ag", "Ag", "Ag", "Ag", "Ag", "Ag", "Sn", "Sn"], "cartesian_positions_angstrom": [[0.012, 4.719, -16.227], [-6.172, 9.699, -16.099], [-3.077, 4.699, -16.154], [-6.22, 4.682, -16.038], [-7.692, 7.209, -16.039], [-1.586, 2.262, -15.99], [-4.699, 7.223, -15.924], [-1.49, 7.177, -15.932], [-4.606, 5.428, -13.749], [-1.456, 5.303, -13.693], [-7.752, 5.405, -13.645], [1.464, 5.314, -13.737], [-6.231, 7.892, -13.446], [-3.108, 7.907, -13.438], [-3.025, 2.832, -13.438], [0.0, 2.784, -13.263], [-0.01, 5.002, -11.166], [-6.2, 9.909, -11.14], [-6.211, 8.094, -11.128], [0.0, 3.131, -11.119], [-3.118, 4.936, -11.155], [-3.111, 8.093, -11.13], [-3.105, 3.108, -11.125], [-6.213, 4.942, -11.142], [-1.564, 5.593, -10.328], [-7.766, 5.601, -10.317], [1.558, 5.599, -10.334], [-1.562, 7.491, -10.341], [-4.655, 7.484, -10.337], [-4.663, 5.591, -10.317], [-7.745, 7.488, -10.312], [-1.572, 2.519, -10.306], [-7.765, 4.975, -8.503], [1.554, 4.983, -8.509], [-1.556, 4.986, -8.508], [-4.661, 4.977, -8.508], [-4.661, 8.06, -8.511], [1.551, 3.092, -8.508], [-4.661, 3.084, -8.511], [-1.549, 3.092, -8.504], [0.001, 5.578, -7.631], [-0.001, 0.604, -7.627], [-6.214, 5.575, -7.624], [-3.108, 5.574, -7.626], [-3.108, 7.476, -7.624], [-6.21, 7.476, -7.621], [-3.11, 2.506, -7.622], [0.001, 2.504, -7.616], [-3.106, 4.986, -5.825], [-3.106, 3.088, -5.827], [-0.0, 4.988, -5.826], [0.0, 3.09, -5.826], [-6.212, 4.985, -5.824], [-3.106, 8.061, -5.828], [-0.0, 0.012, -5.824], [-6.212, 8.062, -5.828], [-4.659, 2.501, -4.931], [-1.553, 5.576, -4.931], [-1.553, 2.501, -4.931], [1.553, 5.576, -4.931], [-4.659, 7.475, -4.931], [-4.659, 5.576, -4.931], [1.553, 2.501, -4.931], [-7.765, 5.576, -4.931], [-1.553, 4.988, -3.138], [-1.553, 3.089, -3.138], [1.553, 4.988, -3.138], [1.553, 3.089, -3.138], [-4.659, 4.988, -3.138], [-4.659, 3.089, -3.138], [-7.765, 4.988, -3.138], [-4.659, 8.062, -3.138], [-3.106, 2.501, -2.242], [0.0, 5.576, -2.242], [0.0, 2.501, -2.242], [0.0, 0.602, -2.242], [-3.106, 7.475, -2.242], [-3.106, 5.576, -2.242], [-6.212, 7.475, -2.242], [-6.212, 5.576, -2.242], [0.0, 4.988, -0.448], [0.0, 3.089, -0.448], [0.0, 0.014, -0.448], [-6.212, 8.062, -0.448], [-3.106, 4.988, -0.448], [-3.106, 3.089, -0.448], [-6.212, 4.988, -0.448], [-3.106, 8.062, -0.448], [-1.553, 2.501, 0.448], [1.553, 5.576, 0.448], [1.553, 2.501, 0.448], [-7.765, 5.576, 0.448], [-4.659, 2.501, 0.448], [-1.553, 5.576, 0.448], [-4.659, 7.475, 0.448], [-4.659, 5.576, 0.448], [1.553, 4.988, 2.242], [1.553, 3.089, 2.242], [-7.765, 4.988, 2.242], [-4.659, 8.062, 2.242], [-1.553, 4.988, 2.242], [-1.553, 3.089, 2.242], [-4.659, 4.988, 2.242], [-4.659, 3.089, 2.242], [0.0, 2.501, 3.138], [0.0, 0.602, 3.138], [-6.212, 7.475, 3.138], [-6.212, 5.576, 3.138], [-3.106, 2.501, 3.138], [0.0, 5.576, 3.138], [-3.106, 7.475, 3.138], [-3.106, 5.576, 3.138], [0.0, 0.014, 4.931], [-6.212, 8.062, 4.931], [-6.212, 4.988, 4.931], [-3.106, 8.062, 4.931], [0.0, 4.988, 4.931], [0.0, 3.089, 4.931], [-3.106, 4.988, 4.931], [-3.106, 3.089, 4.931], [1.553, 2.5, 5.823], [-7.765, 5.576, 5.826], [-4.659, 7.472, 5.823], [-4.659, 5.575, 5.826], [-1.553, 2.502, 5.825], [1.554, 5.578, 5.825], [-4.659, 2.5, 5.824], [-1.553, 5.576, 5.826], [1.554, 4.992, 7.614], [-1.557, 4.994, 7.619], [-7.763, 4.99, 7.618], [-4.661, 4.99, 7.622], [-4.661, 3.089, 7.624], [-4.661, 8.064, 7.623], [1.552, 3.092, 7.625], [-1.552, 3.092, 7.629], [0.004, 5.58, 8.501], [-6.214, 5.575, 8.507], [-3.108, 5.573, 8.508], [-3.108, 7.465, 8.504], [-0.002, 0.607, 8.505], [-6.212, 7.463, 8.5], [-3.109, 2.5, 8.505], [0.001, 2.498, 8.506], [-0.019, 5.008, 10.302], [-6.192, 9.977, 10.308], [-3.11, 8.081, 10.312], [-6.208, 5.0, 10.332], [-3.115, 5.006, 10.336], [0.005, 3.115, 10.33], [-6.213, 8.091, 10.313], [-3.117, 3.109, 10.323], [-1.553, 5.598, 11.12], [-4.66, 7.431, 11.137], [-4.665, 5.608, 11.124], [-1.565, 7.426, 11.149], [1.552, 5.621, 11.114], [-7.764, 5.61, 11.123], [-7.753, 7.426, 11.136], [-1.563, 2.518, 11.162], [1.55, 5.281, 13.258], [-1.478, 5.329, 13.429], [-4.665, 5.43, 13.429], [-7.789, 5.416, 13.436], [-0.094, 2.838, 13.722], [-6.205, 7.9, 13.632], [-3.015, 2.827, 13.679], [-3.06, 7.926, 13.735], [-3.055, 4.709, 15.913], [-6.26, 4.754, 15.906], [-0.041, 4.766, 15.969], [-6.146, 9.716, 16.014], [-4.676, 7.187, 16.019], [-1.532, 7.202, 16.132], [-7.734, 7.231, 16.08], [-1.551, 2.251, 16.203], [-6.112, 8.006, 18.459], [-1.546, 5.429, 18.435], [-4.673, 5.479, 18.396], [-0.01, 2.993, 18.564], [-7.679, 5.547, 18.442], [-3.124, 2.993, 18.511], [-3.15, 8.003, 18.481], [1.524, 5.457, 18.46], [-6.202, 4.7, 20.898], [-1.592, 2.201, 20.896], [-4.683, 7.199, 20.898], [-0.053, 4.748, 20.897], [-7.648, 7.238, 20.898], [-3.082, 4.715, 20.899], [-6.097, 9.742, 20.897], [-1.558, 7.184, 20.897], [-6.116, 8.013, 23.338], [-1.551, 5.434, 23.364], [-4.678, 5.486, 23.404], [-0.015, 2.997, 23.231], [-7.683, 5.553, 23.358], [-3.13, 2.998, 23.286], [-3.154, 8.008, 23.317], [1.518, 5.462, 23.337]]}}, {"contact_face": "(010)", "contact_strains_percent": [-2.8, -4.6], "area_angstrom2": 46.3, "formula": "Ag21Al54N54Sn10", "electron_barrier_eV": 2.6, "hole_barrier_eV": 3.01, "interface_energy_J_per_m2": 2.02, "rough_electron_barriers_at_the_semiconductors_upper_and_lower_faces_from_the_field_in_its_middle_eV": [2.44, 2.75], "k_mesh": [6, 4, 1], "largest_force_eV_per_angstrom": 0.081, "relaxation_settled": true, "thickest_mixed_layer_angstrom": 0.0, "contact_atoms": 31, "contact_atoms_over_3.6_angstrom_from_the_semiconductors": 20, "structure_from_the_learned_potential": {"lattice_angstrom": [[0.0, 4.974, 0.0], [-9.318, 0.0, 0.0], [1.737, 1.841, 38.25]], "species": ["Sn", "Ag", "Ag", "Sn", "Ag", "Ag", "Ag", "Ag", "Sn", "Sn", "Al", "Al", "Al", "N", "N", "N", "N", "N", "N", "Al", "Al", "Al", "Al", "Al", "N", "N", "N", "Al", "N", "N", "N", "Al", "Al", "Al", "Al", "N", "Al", "N", "Al", "N", "Al", "N", "Al", "N", "Al", "N", "Al", "N", "Al", "N", "Al", "N", "Al", "N", "Al", "N", "Al", "N", "Al", "N", "Al", "N", "Al", "N", "Al", "N", "Al", "N", "Al", "N", "Al", "N", "Al", "N", "Al", "N", "Al", "N", "Al", "N", "Al", "N", "Al", "N", "Al", "N", "Al", "N", "Al", "N", "Al", "N", "Al", "N", "Al", "Al", "Al", "N", "N", "N", "N", "Al", "Al", "N", "N", "Al", "Al", "Al", "Al", "N", "N", "N", "N", "N", "Al", "Al", "Al", "N", "Ag", "Sn", "Sn", "Ag", "Ag", "Sn", "Sn", "Ag", "Ag", "Ag", "Ag", "Ag", "Ag", "Sn", "Sn", "Ag", "Ag", "Ag", "Ag", "Ag", "Ag"], "cartesian_positions_angstrom": [[-4.875, 0.705, -16.289], [-7.219, 3.845, -16.053], [-2.482, 3.938, -16.021], [-0.119, 0.943, -15.964], [-7.767, 0.293, -13.663], [-1.566, 0.272, -13.632], [-4.62, 0.29, -13.577], [-9.31, 2.696, -13.471], [-6.233, 2.737, -13.36], [-3.059, 2.72, -13.338], [-9.32, 4.942, -11.176], [-6.216, 4.963, -11.166], [-3.107, 4.963, -11.163], [-6.213, 3.098, -11.173], [-3.109, 3.096, -11.166], [-0.003, 3.113, -11.154], [-7.765, 0.613, -10.339], [-1.557, 0.613, -10.335], [-4.662, 0.608, -10.322], [-7.787, 2.506, -10.327], [-1.533, 2.505, -10.322], [-4.662, 2.498, -10.306], [-7.766, 4.976, -8.504], [-1.553, 4.976, -8.502], [-7.76, 3.084, -8.526], [-1.558, 3.084, -8.523], [-4.66, 3.084, -8.523], [-4.66, 4.975, -8.49], [-9.318, 0.6, -7.633], [-6.214, 0.6, -7.63], [-3.107, 0.6, -7.629], [-9.318, 2.501, -7.621], [-6.215, 2.499, -7.616], [-3.105, 2.499, -7.615], [-6.212, 0.012, -5.82], [-6.212, 3.088, -5.834], [-3.105, 0.012, -5.82], [-3.106, 3.088, -5.834], [0.0, 0.013, -5.822], [0.0, 3.088, -5.836], [-7.765, 2.501, -4.931], [-7.765, 0.602, -4.931], [-4.659, 2.501, -4.931], [-4.659, 0.602, -4.931], [-1.553, 2.501, -4.931], [-1.553, 0.602, -4.931], [-4.659, 0.014, -3.138], [-4.659, 3.089, -3.138], [-1.553, 0.014, -3.138], [-1.553, 3.089, -3.138], [-7.765, 0.014, -3.138], [-7.765, 3.089, -3.138], [-6.212, 2.501, -2.242], [-6.212, 0.602, -2.242], [-3.106, 2.501, -2.242], [-3.106, 0.602, -2.242], [0.0, 2.501, -2.242], [0.0, 0.602, -2.242], [-3.106, 0.014, -0.448], [-3.106, 3.089, -0.448], [0.0, 0.014, -0.448], [0.0, 3.089, -0.448], [-6.212, 0.014, -0.448], [-6.212, 3.089, -0.448], [-4.659, 2.501, 0.448], [-4.659, 0.602, 0.448], [-1.553, 2.501, 0.448], [-1.553, 0.602, 0.448], [-7.765, 2.501, 0.448], [-7.765, 0.602, 0.448], [-1.553, 0.014, 2.242], [-1.553, 3.089, 2.242], [-7.765, 0.014, 2.242], [-7.765, 3.089, 2.242], [-4.659, 0.014, 2.242], [-4.659, 3.089, 2.242], [-3.106, 2.501, 3.138], [-3.106, 0.602, 3.138], [0.0, 2.501, 3.138], [0.0, 0.602, 3.138], [-6.212, 2.501, 3.138], [-6.212, 0.602, 3.138], [0.0, 0.014, 4.931], [0.0, 3.089, 4.931], [-6.212, 0.014, 4.931], [-6.212, 3.089, 4.931], [-3.106, 0.014, 4.931], [-3.106, 3.089, 4.931], [-1.553, 2.501, 5.822], [-1.552, 0.603, 5.835], [-7.764, 2.499, 5.817], [-7.765, 0.602, 5.833], [-4.658, 2.501, 5.822], [-4.66, 0.603, 5.835], [-7.764, 4.987, 7.614], [-1.545, 4.988, 7.615], [-4.665, 4.988, 7.615], [-7.764, 3.088, 7.623], [-1.554, 3.088, 7.638], [-4.656, 3.088, 7.638], [-3.105, 0.599, 8.509], [-9.311, 2.492, 8.496], [-6.216, 2.492, 8.497], [-9.312, 0.599, 8.527], [-6.217, 0.599, 8.528], [-3.105, 2.492, 8.511], [-3.105, 4.984, 10.277], [-9.282, 4.991, 10.323], [-6.245, 4.991, 10.324], [-9.298, 3.097, 10.321], [-6.228, 3.097, 10.322], [-3.104, 3.094, 10.37], [-4.658, 0.623, 11.118], [-1.552, 0.623, 11.118], [-1.519, 2.486, 11.17], [-7.764, 2.444, 11.172], [-4.69, 2.487, 11.172], [-7.765, 0.612, 11.233], [-7.765, 4.418, 13.222], [-4.529, 0.173, 13.236], [-1.675, 0.167, 13.237], [-0.699, 2.713, 13.833], [-5.507, 2.72, 13.841], [-7.763, 2.783, 15.623], [-3.101, 2.563, 15.752], [-5.587, 0.73, 15.817], [-0.623, 0.734, 15.819], [-0.746, 3.268, 17.334], [-5.461, 3.266, 17.325], [-7.765, 0.049, 17.459], [-3.098, 0.065, 17.262], [-0.804, 0.77, 18.965], [-5.398, 0.768, 18.934], [-7.771, 2.548, 18.992], [-3.094, 2.573, 18.911], [-7.77, 0.132, 20.575], [-3.1, 0.039, 20.571], [-0.724, 3.311, 20.631], [-5.476, 3.288, 20.55]]}, "structure_relaxed_in_r2scan": {"lattice_angstrom": [[0.0, 4.974, 0.0], [-9.318, 0.0, 0.0], [1.736, 1.721, 38.261]], "species": ["Sn", "Ag", "Ag", "Sn", "Ag", "Ag", "Ag", "Ag", "Sn", "Sn", "Al", "Al", "Al", "N", "N", "N", "N", "N", "N", "Al", "Al", "Al", "Al", "Al", "N", "N", "N", "Al", "N", "N", "N", "Al", "Al", "Al", "Al", "N", "Al", "N", "Al", "N", "Al", "N", "Al", "N", "Al", "N", "Al", "N", "Al", "N", "Al", "N", "Al", "N", "Al", "N", "Al", "N", "Al", "N", "Al", "N", "Al", "N", "Al", "N", "Al", "N", "Al", "N", "Al", "N", "Al", "N", "Al", "N", "Al", "N", "Al", "N", "Al", "N", "Al", "N", "Al", "N", "Al", "N", "Al", "N", "Al", "N", "Al", "N", "Al", "Al", "Al", "N", "N", "N", "N", "Al", "Al", "N", "N", "Al", "Al", "Al", "Al", "N", "N", "N", "N", "N", "Al", "Al", "Al", "N", "Ag", "Sn", "Sn", "Ag", "Ag", "Sn", "Sn", "Ag", "Ag", "Ag", "Ag", "Ag", "Ag", "Sn", "Sn", "Ag", "Ag", "Ag", "Ag", "Ag", "Ag"], "cartesian_positions_angstrom": [[-4.856, 0.851, -16.36], [-7.178, 4.075, -16.167], [-2.484, 4.171, -16.154], [-0.119, 1.046, -16.03], [-7.783, 0.273, -13.637], [-1.536, 0.254, -13.634], [-4.63, 0.291, -13.624], [-9.311, 2.667, -13.398], [-6.251, 2.757, -13.35], [-3.05, 2.746, -13.346], [-9.32, 4.948, -11.211], [-6.219, 4.968, -11.184], [-3.098, 4.968, -11.181], [-6.215, 3.104, -11.155], [-3.103, 3.105, -11.155], [0.0, 3.118, -11.114], [-7.766, 0.613, -10.324], [-1.553, 0.614, -10.32], [-4.659, 0.611, -10.322], [-7.783, 2.503, -10.32], [-1.534, 2.504, -10.319], [-4.659, 2.501, -10.316], [-7.767, 4.978, -8.517], [-1.551, 4.978, -8.515], [-7.759, 3.085, -8.509], [-1.559, 3.085, -8.508], [-4.659, 3.086, -8.518], [-4.659, 4.979, -8.509], [-9.318, 0.6, -7.626], [-6.212, 0.598, -7.626], [-3.107, 0.599, -7.626], [-9.318, 2.501, -7.624], [-6.213, 2.498, -7.621], [-3.106, 2.498, -7.62], [-6.212, 0.012, -5.827], [-6.211, 3.088, -5.827], [-3.106, 0.012, -5.827], [-3.107, 3.088, -5.827], [0.0, 0.013, -5.828], [-0.0, 3.088, -5.828], [-7.765, 2.501, -4.931], [-7.765, 0.602, -4.931], [-4.659, 2.501, -4.931], [-4.659, 0.602, -4.931], [-1.553, 2.501, -4.931], [-1.553, 0.602, -4.931], [-4.659, 0.014, -3.138], [-4.659, 3.089, -3.138], [-1.553, 0.014, -3.138], [-1.553, 3.089, -3.138], [-7.765, 0.014, -3.138], [-7.765, 3.089, -3.138], [-6.212, 2.501, -2.242], [-6.212, 0.602, -2.242], [-3.106, 2.501, -2.242], [-3.106, 0.602, -2.242], [0.0, 2.501, -2.242], [0.0, 0.602, -2.242], [-3.106, 0.014, -0.448], [-3.106, 3.089, -0.448], [0.0, 0.014, -0.448], [0.0, 3.089, -0.448], [-6.212, 0.014, -0.448], [-6.212, 3.089, -0.448], [-4.659, 2.501, 0.448], [-4.659, 0.602, 0.448], [-1.553, 2.501, 0.448], [-1.553, 0.602, 0.448], [-7.765, 2.501, 0.448], [-7.765, 0.602, 0.448], [-1.553, 0.014, 2.242], [-1.553, 3.089, 2.242], [-7.765, 0.014, 2.242], [-7.765, 3.089, 2.242], [-4.659, 0.014, 2.242], [-4.659, 3.089, 2.242], [-3.106, 2.501, 3.138], [-3.106, 0.602, 3.138], [0.0, 2.501, 3.138], [0.0, 0.602, 3.138], [-6.212, 2.501, 3.138], [-6.212, 0.602, 3.138], [0.0, 0.014, 4.931], [0.0, 3.089, 4.931], [-6.212, 0.014, 4.931], [-6.212, 3.089, 4.931], [-3.106, 0.014, 4.931], [-3.106, 3.089, 4.931], [-1.554, 2.5, 5.831], [-1.552, 0.601, 5.83], [-7.765, 2.499, 5.822], [-7.765, 0.602, 5.826], [-4.658, 2.5, 5.831], [-4.66, 0.601, 5.83], [-7.765, 4.986, 7.616], [-1.548, 4.987, 7.622], [-4.664, 4.987, 7.622], [-7.765, 3.087, 7.617], [-1.557, 3.086, 7.637], [-4.655, 3.086, 7.638], [-3.106, 0.6, 8.504], [-9.312, 2.492, 8.51], [-6.218, 2.492, 8.51], [-9.312, 0.599, 8.514], [-6.217, 0.599, 8.514], [-3.106, 2.494, 8.537], [-3.106, 4.985, 10.286], [-9.285, 4.994, 10.325], [-6.244, 4.994, 10.325], [-9.297, 3.099, 10.312], [-6.232, 3.099, 10.313], [-3.106, 3.094, 10.378], [-4.661, 0.625, 11.104], [-1.552, 0.626, 11.103], [-1.513, 2.49, 11.206], [-7.765, 2.457, 11.187], [-4.699, 2.491, 11.209], [-7.765, 0.622, 11.208], [-7.762, 4.448, 13.227], [-4.541, 0.151, 13.239], [-1.67, 0.15, 13.238], [-0.656, 2.694, 13.784], [-5.547, 2.696, 13.789], [-7.763, 2.787, 15.63], [-3.099, 2.578, 15.781], [-5.61, 0.765, 15.818], [-0.59, 0.762, 15.811], [-0.749, 3.316, 17.311], [-5.453, 3.312, 17.302], [-7.765, 0.04, 17.489], [-3.09, 0.061, 17.232], [-0.815, 0.865, 18.938], [-5.381, 0.842, 18.912], [-7.76, 2.547, 18.974], [-3.1, 2.577, 18.89], [-7.755, 0.134, 20.571], [-3.096, 0.052, 20.553], [-0.723, 3.399, 20.516], [-5.467, 3.357, 20.486]]}}], "run_times": ["structure search with the learned potential PET-MAD, 4 runs (96 to 200 atoms): 326 to 675 s each on 16 vCPUs (AMD EPYC, Intel Xeon).", "r²SCAN relaxation in our DFT code, 4 runs (96 to 200 atoms): 142 to 1,243 s each on 16 vCPUs (Intel Xeon).", "r²SCAN single point in our DFT code (96 atoms): 115 s on 16 vCPUs (AMD EPYC).", "r²SCAN single point in our DFT code, 3 runs (100 to 200 atoms): 79 to 293 s each on 16 vCPUs (AMD EPYC, Intel Xeon)."]}